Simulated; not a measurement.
{"formula": "K2MnGeTe4", "space_group": "I-42m", "property": "magnetic ground state among collinear orders", "method": {"name": "r²SCAN+rVV10", "program": "dft", "known_error": "On insulators without a U in our tests, it told rightly whether a magnet has a net moment or is an antiferromagnet in 124 of 135, missed measured ordered moments by 0.4 μB on average, and gave an order to 9 of 22 that really have none. Its competing phases and elements may have used any of our builds. Put on one zero, their energies agreed within 0.13 meV per atom in nine of ten, but about one magnetic run in fifty ended in another state."}, "notes": ["The moments are spins alone, and a site's is that within a sphere whose radius is about 0.4 of its atom's shortest bond.", "The values with spin–orbit coupling rest on a further run, with no atom moved and the spins started along c. All the others leave it out.", "Without a U, the gap in r²SCAN+rVV10 of a compound with moments on an open d shell can be several times too narrow.", "With spin–orbit coupling a gap in r²SCAN+rVV10 is usually too narrow, so it needn't be nearer the real one than the gap without."], "caution": "Some of these results are doubtful; see the notes after them.", "values": {"magnetic_order": "antiferromagnetic", "kind_of_order_is_decided_in_this_method": true, "net_moment_μB_per_formula_unit": 0.0, "site_moments_μB": {"Mn": [4.41, -4.41]}, "with_spin_orbit": {"sizes_of_spin_moments_μB": {"Mn": 4.41}}, "without_it_on_the_same_k_points": {"sizes_of_spin_moments_μB": {"Mn": 4.41}}, "list_of_orders": [{"order": "the ground state's order (spins opposed in half of the Mn–Mn pairs at 6.98 Å and all at 7.06 Å)", "energy_meV_per_magnetic_atom": -15.6}, {"order": "spins opposed in all of the Mn–Mn pairs at 6.98 Å and none at 7.06 Å", "energy_meV_per_magnetic_atom": -11.5}, {"order": "spins opposed in half of the Mn–Mn pairs at 6.98 Å and none at 7.06 Å", "energy_meV_per_magnetic_atom": -6.3}, {"order": "parallel spins", "energy_meV_per_magnetic_atom": 0}]}, "structure": {"cell": {"a": 8.522, "c": 7.056}, "sites": [["K", "4c", 0, 0.5, 0], ["Mn", "2a", 0, 0, 0], ["Ge", "2b", 0, 0, 0.5], ["Te", "8i", 0.1685, 0.1685, 0.2668]], "relaxed_in": "r²SCAN+rVV10", "starting_structure": "a calculated one from the Alexandria database"}, "ground_state": {"method": "r²SCAN+rVV10", "program": "dft", "energy_above_hull_meV_per_atom": 0}, "notes_on_the_results": {"notes": ["By their coarse meshes of k-points, the list's energies can be several meV off.", "Spins are opposed in half of the Mn–Mn pairs at 6.98 Å and in all at 7.06 Å. The spins form alternating (101) layers, 5.4 Å apart. With its spins parallel, the net moment is 5.00 μB per formula unit, which counts the spin outside the spheres too.", "This is the lowest state found from four collinear starts. The list's distances and energies, per Mn, are from rougher runs with fewer k-points, on the structure relaxed from parallel spins. With the full k-points, and relaxed only where that promised a gain, this state lies 15.5 meV per Mn below parallel spins. Relaxing this order promised next to no gain, so its structure is the one to which the parallel start relaxed."]}}